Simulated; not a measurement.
{"formula": "TlGeAsO4", "space_group": "P2_1/m", "property": "effective masses", "method": {"name": "r²SCAN+rVV10 without spin–orbit coupling or phonons, as the bare bands' conductivity masses, averaged over each edge's carriers at 300 K", "program": "The DFT code and BoltzTraP2 26.3.1", "known_error": "In our tests against HSE06 with spin–orbit coupling, r²SCAN's mean masses were 8% off for the electrons of 12 semiconductors and 13% off for the holes of nine, which were mostly too light."}, "notes": ["A carrier's mass is the harmonic mean over directions.", "The distance to the next band is the least at one k-point, among the states within 0.1 eV of the edge.", "Spin–orbit coupling on its heavy atoms can change the masses markedly.", "Coordinates of k are in the reciprocal axes of the conventional cell.", "The remaining notes are on the crystal's structure and ground state.", "The gap in r²SCAN+rVV10 is typically 20 to 30% too narrow, by our tests.", "With spin–orbit coupling a gap in r²SCAN+rVV10 is usually too narrow, so it needn't be nearer the real one than the gap without."], "structure": {"cell": {"a": 6.508, "b": 5.436, "c": 7.288, "beta": 105.1}, "sites": [["Tl", "2e", 0.2313, 0.25, 0.0229], ["Ge", "2e", 0.7981, 0.25, 0.3142], ["As", "2e", 0.2693, 0.25, 0.5064], ["O", "2e", 0.0015, 0.25, 0.5345], ["O", "2e", 0.8803, 0.25, 0.1115], ["O", "4f", 0.3676, 0.0068, 0.6697]], "relaxed_in": "r²SCAN+rVV10", "starting_structure": "a calculated one from the Alexandria database"}, "values": {"electron_mass_mₑ": 0.65, "electron_masses_by_direction_mₑ": {"along a": 0.51, "normal to the ab plane": 0.7, "along b": 0.81}, "electron_density_of_states_mass_mₑ": 1.1, "effective_density_of_conduction_states_at_300_K_per_cm3": 2.7e+19, "conduction_bottom_at": "near k = (0.5, 0.44, 0)", "distance_to_the_next_conduction_band_eV": 0.0, "hole_mass_mₑ": 2.3, "hole_masses_by_direction_mₑ": {"along b": 1.3, "at 2° from a": 2.7, "at 2° from the normal to the ab plane": 5.6}, "hole_density_of_states_mass_mₑ": 4.6, "effective_density_of_valence_states_at_300_K_per_cm3": 2.5e+20, "valence_top_at": "near k = (0.5, 0.44, 0)", "distance_to_the_next_valence_band_eV": 0.0}, "ground_state": {"method": "r²SCAN+rVV10", "program": "dft", "energy_above_hull_meV_per_atom": 99, "magnetic_order": "none"}, "run_times": {"this_property": ["r²SCAN+rVV10 single point with band energies, 5 runs (14 atoms, 48 k-points): from 9 s (bands at 73 k-points) to 19 s (bands at 320 k-points) on 16 vCPUs (Intel Xeon), summing to 74 s.", "r²SCAN+rVV10 single point with band energies (14 atoms, 48 k-points, bands at 1 k-point): 17 s on 4 vCPUs (Intel Xeon).", "BoltzTraP2, band interpolation and Boltzmann transport (14 atoms, 4 bands, 563 irreducible k-points): 4 s on 4 vCPUs (Intel Xeon).", "Together these used 21 vCPU-minutes."]}}